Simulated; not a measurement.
{"formula": "BaSrS2", "space_group": "P4/nmm", "property": "effective masses", "method": {"name": "r²SCAN+rVV10 without spin–orbit coupling or phonons, as the bare bands' conductivity masses, averaged over each edge's carriers at 300 K", "program": "The DFT code and BoltzTraP2 26.3.1", "known_error": "In our tests against HSE06 with spin–orbit coupling, r²SCAN's mean masses were 8% off for the electrons of 12 semiconductors and 13% off for the holes of nine, which were mostly too light."}, "notes": ["A carrier's mass is the harmonic mean over directions.", "The distance to the next band is the least at one k-point, among the states within 0.1 eV of the edge.", "Spin–orbit coupling splits a degenerate valence top, and can make the holes' density-of-states mass lighter.", "The remaining notes are on the crystal's structure and ground state.", "The gap in r²SCAN+rVV10 is typically 20 to 30% too narrow, by our tests."], "caution": "The crystal's structure or ground state is in some doubt; see the notes after the results.", "structure": {"origin_choice": 2, "cell": {"a": 4.404, "c": 12.399}, "sites": [["Ba", "2c", 0.25, 0.25, 0.1291], ["Sr", "2c", 0.25, 0.25, 0.6209], ["S", "2c", 0.25, 0.25, 0.3815], ["S", "2c", 0.25, 0.25, 0.8672]], "relaxed_in": "r²SCAN+rVV10", "starting_structure": "a calculated one from the Open Quantum Materials Database"}, "values": {"electron_mass_mₑ": 0.47, "electron_masses_by_direction_mₑ": {"in the ab plane": 0.35, "along c": 1.6}, "electron_density_of_states_mass_mₑ": 0.67, "effective_density_of_conduction_states_at_300_K_per_cm3": 1.4e+19, "conduction_bottom_at": "Γ", "distance_to_the_next_conduction_band_eV": 0.0, "hole_mass_mₑ": 0.94, "hole_masses_by_direction_mₑ": {"in the ab plane": 0.84, "along c": 1.2}, "hole_density_of_states_mass_mₑ": 2.5, "effective_density_of_valence_states_at_300_K_per_cm3": 1e+20, "valence_top_at": "Γ", "distance_to_the_next_valence_band_eV": 0.0}, "ground_state": {"method": "r²SCAN+rVV10", "program": "dft", "energy_above_hull_meV_per_atom": 25, "magnetic_order": "none"}, "notes_on_the_results": {"notes": ["Two bands meet at the valence top, to within 5 meV.", "The remaining notes are on the crystal's structure and ground state.", "Another structure of this formula, one from Alexandria in space group R-3m, lies 12 meV per atom below the crystal."]}, "run_times": {"this_property": ["r²SCAN+rVV10 single point with band energies, 2 runs (8 atoms, 36 k-points): 6 s (bands at 1 k-point) and 14 s (bands at 40 k-points) on 4 vCPUs (AMD EPYC).", "r²SCAN+rVV10 single point with band energies, 5 runs (8 atoms, 36 k-points): from 9 s (bands at 250 k-points) to 16 s (bands at 320 k-points) on 16 vCPUs (AMD EPYC), summing to 62 s.", "BoltzTraP2, band interpolation and Boltzmann transport (8 atoms, 11 bands, 670 irreducible k-points): 27 s on 4 vCPUs (AMD EPYC).", "Together these used 20 vCPU-minutes."]}}